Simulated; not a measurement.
{"material": "amorphous Al₇₀Mg₃₀ oxide", "family": "silicate glasses and oxynitrides", "design": {"base": "Al", "second": "Mg", "second_percent": 30, "third": null, "third_percent": 0, "fourth": null, "fourth_percent": 0, "nitrogen": 0}, "nominal_atomic_percent": {"Al": 29.79, "Mg": 12.77, "O": 57.45}, "method": "One cell of this glass, which learned potentials quenched from the melt and DFT then relaxed. One cell's values scatter about the glass's. Springs kept the hot anions from pairing. So fast a quench leaves more disorder than a real glass has, and the composition may really crystallise or unmix. VASP then calculated the cells in r²SCAN+rVV10 at one k-point, without spin. A cell counts as relaxed if no force is over 0.15 eV/Å. A learned potential proposes how the ions follow a strain or a field, and directions in which it slides are pinned. That can leave one cell's modulus a fifth too high. The moduli are Voigt's averages, an upper bound. Neighbours are counted within 1.32 times the cation's usual distance to its three nearest anions, and their means are over the cations. The mean bond length averages each kind of bond's median. The formation energy is from the elements' crystals and molecules, whose runs had their own cutoff and k-meshes, with no correction. The electrons' responses are plain r²SCAN's. The spectrum is of independent electrons on a finer mesh, with the empty bands raised by HSE06's shift. Tauc's line is fitted where α is 30,000 to 200,000 per cm, and no gap is given where it ends well below the cells' lowest transitions. The index is at 633 nm, from ε∞ in a finite field, with that spectrum's dispersion.", "check_against_measurements": {"summary": "Against measurements on dense films and bulk glasses of oxides and oxynitrides, this method's mean error, and its root-mean-square error in a change, were: density 1% low and 5% (45 cases); Young's modulus 18% low and 21% (29 cases); index 1% high and 3% (34 cases); dielectric constant κ 3% low and 37% (76 cases); Tauc gap 13% low and 23% (31 cases, and 1 with no value). Over amorphous materials of all sorts, they were 1% high and 2% for 50 bond lengths, and 1% high and 13% for 53 coordination numbers. No formation energy or thermal conductivity was compared.", "properties": {"density": {"bar": "met", "least_change_taken_as_resolved": "12%"}, "Young's modulus": {"bar": "missed, with an error in a change of 21% (23% among films), against a bar of 11% and 64% for predicting no change", "least_change_taken_as_resolved": "26%"}, "refractive index": {"bar": "missed, with an error in a change of 4.1% among films, against a bar of 3.5% and 19% for predicting no change", "least_change_taken_as_resolved": "7%"}, "dielectric constant κ": {"bar": "missed, with an error in a change of 37% (45% among films), against a bar of 15% and 90% for predicting no change", "least_change_taken_as_resolved": "45%"}, "Tauc gap": {"bar": "missed, with an error in a change of 23%, against a bar of 9% and 39% for predicting no change", "least_change_taken_as_resolved": "26%"}, "mean bond length": {"bar": "missed, with an error in a change of 2.7% among films, against a bar of 2% and 22% for predicting no change", "least_change_taken_as_resolved": "4%"}, "mean coordination number": {"bar": "missed, with an error in a change of 13% (15% among films), against a bar of 10% and 69% for predicting no change", "least_change_taken_as_resolved": "17%"}}}, "atoms_in_the_cell": {"Al": 30, "Mg": 13, "O": 58}, "density_g_per_cm3": 3.032, "youngs_modulus_gpa": 147.841, "mean_coordination": 4.512, "mean_bond_length_angstrom": 1.869, "formation_energy_ev_per_atom": -3.139, "static_dielectric_constant": 8.346, "refractive_index": 1.663, "tauc_gap_ev": 5.159, "bulk_modulus_gpa": 109.64, "shear_modulus_gpa": 57.965, "electronic_dielectric_constant": 2.721, "hse06_gap_between_levels_at_gamma_ev": 5.02, "failures": [], "structure_from_the_learned_potential": {"cubic_cell_side_angstrom": 10.409, "positions_angstrom": {"Al": [[0.945, 9.074, 2.041], [3.365, 3.268, 9.65], [10.162, 7.192, 0.123], [0.741, 1.685, 3.29], [5.886, 3.654, 8.11], [2.095, 5.679, 0.857], [1.283, 0.188, 7.655], [3.312, 1.152, 5.456], [8.36, 0.134, 7.13], [5.239, 8.584, 9.94], [5.012, 6.851, 4.954], [4.066, 5.924, 9.159], [6.058, 0.332, 2.067], [7.375, 4.76, 2.446], [1.879, 3.204, 7.446], [9.275, 7.252, 3.131], [0.656, 2.887, 0.355], [9.378, 5.977, 7.336], [3.227, 1.883, 2.255], [6.289, 7.728, 2.289], [7.833, 2.508, 0.133], [0.048, 4.675, 2.869], [6.817, 7.869, 6.896], [2.886, 0.194, 10.293], [2.062, 6.968, 3.795], [3.789, 3.724, 4.602], [1.337, 7.513, 8.342], [3.423, 8.444, 6.561], [7.304, 4.936, 5.377], [8.328, 8.348, 9.018]], "Mg": [[3.654, 9.162, 2.682], [0.412, 4.491, 5.459], [7.434, 5.493, 9.865], [6.642, 2.255, 5.044], [0.53, 9.362, 5.23], [2.62, 5.745, 6.675], [5.781, 9.654, 4.941], [5.537, 1.228, 9.581], [4.377, 5.194, 2.243], [8.594, 3.318, 7.559], [8.732, 9.873, 3.361], [9.923, 0.14, 10.166], [9.923, 1.8, 5.661]], "O": [[0.006, 3.212, 3.847], [3.572, 1.816, 0.404], [4.631, 2.289, 5.245], [4.398, 0.568, 2.573], [1.405, 1.942, 1.689], [0.753, 4.495, 1.259], [0.813, 5.78, 4.003], [9.536, 2.115, 0.058], [8.428, 7.139, 10.36], [6.164, 5.988, 2.075], [3.882, 9.938, 5.609], [6.896, 0.388, 3.634], [6.717, 1.298, 0.78], [5.699, 5.227, 8.873], [7.887, 8.177, 2.642], [3.131, 7.183, 8.0], [5.797, 9.085, 1.223], [8.921, 5.541, 2.801], [3.108, 4.556, 8.154], [3.057, 7.113, 5.279], [7.159, 2.647, 8.915], [1.628, 2.991, 9.308], [1.307, 6.515, 9.951], [10.151, 0.135, 6.812], [5.136, 8.113, 3.637], [6.766, 6.594, 5.427], [0.709, 6.284, 7.168], [6.511, 8.233, 8.757], [8.976, 5.03, 5.895], [3.647, 3.477, 2.843], [10.334, 8.391, 9.217], [0.174, 3.15, 6.92], [4.596, 2.577, 8.58], [8.857, 4.947, 8.634], [4.369, 7.174, 10.347], [2.291, 1.465, 6.911], [1.39, 0.301, 9.369], [8.48, 7.469, 7.454], [2.414, 9.51, 1.171], [7.116, 3.885, 3.935], [0.18, 7.436, 1.816], [2.354, 1.442, 3.977], [4.621, 5.242, 4.424], [10.191, 0.568, 4.191], [3.502, 4.747, 0.266], [2.813, 6.412, 2.297], [6.592, 3.849, 6.545], [7.594, 4.047, 0.892], [9.982, 10.05, 1.665], [1.829, 8.733, 3.582], [8.112, 1.707, 6.341], [2.388, 4.005, 5.733], [4.352, 10.037, 9.456], [5.101, 7.916, 6.428], [7.206, 9.52, 6.291], [1.753, 8.982, 7.053], [9.668, 8.283, 4.419], [8.399, 10.148, 8.875]]}}, "structure_relaxed_by_dft": {"cubic_cell_side_angstrom": 10.399, "positions_angstrom": {"Al": [[0.946, 9.061, 2.04], [3.37, 3.258, 9.645], [10.148, 7.162, 0.114], [0.735, 1.665, 3.28], [5.872, 3.645, 8.09], [2.1, 5.679, 0.864], [1.278, 0.187, 7.657], [3.308, 1.15, 5.447], [8.348, 0.144, 7.128], [5.228, 8.571, 9.931], [5.011, 6.857, 4.948], [4.062, 5.916, 9.156], [6.057, 0.338, 2.059], [7.373, 4.76, 2.432], [1.88, 3.197, 7.442], [9.258, 7.247, 3.113], [0.66, 2.886, 0.354], [9.369, 5.976, 7.323], [3.227, 1.88, 2.258], [6.279, 7.728, 2.273], [7.822, 2.506, 0.119], [0.05, 4.661, 2.869], [6.812, 7.866, 6.884], [2.883, 0.192, 10.287], [2.058, 6.958, 3.801], [3.795, 3.727, 4.603], [1.34, 7.506, 8.335], [3.423, 8.437, 6.56], [7.29, 4.938, 5.357], [8.316, 8.342, 9.015]], "Mg": [[3.637, 9.169, 2.71], [0.412, 4.49, 5.463], [7.421, 5.492, 9.85], [6.637, 2.252, 5.021], [0.527, 9.349, 5.236], [2.629, 5.739, 6.671], [5.779, 9.657, 4.931], [5.536, 1.211, 9.549], [4.376, 5.188, 2.238], [8.581, 3.33, 7.536], [8.723, 9.864, 3.374], [9.908, 0.144, 10.171], [9.914, 1.803, 5.655]], "O": [[0.001, 3.195, 3.844], [3.576, 1.81, 0.409], [4.628, 2.286, 5.241], [4.401, 0.568, 2.575], [1.408, 1.943, 1.684], [0.754, 4.493, 1.255], [0.822, 5.757, 4.002], [9.526, 2.119, 0.061], [8.411, 7.131, 10.358], [6.159, 5.988, 2.074], [3.881, 9.926, 5.603], [6.894, 0.4, 3.628], [6.702, 1.302, 0.767], [5.691, 5.212, 8.866], [7.868, 8.181, 2.655], [3.133, 7.177, 7.998], [5.802, 9.089, 1.209], [8.919, 5.536, 2.789], [3.108, 4.554, 8.152], [3.052, 7.115, 5.279], [7.153, 2.642, 8.891], [1.633, 2.98, 9.299], [1.313, 6.502, 9.939], [10.137, 0.139, 6.818], [5.13, 8.116, 3.627], [6.77, 6.601, 5.412], [0.712, 6.274, 7.156], [6.5, 8.225, 8.747], [8.961, 5.014, 5.891], [3.661, 3.471, 2.845], [10.315, 8.366, 9.202], [0.171, 3.147, 6.921], [4.586, 2.562, 8.563], [8.84, 4.949, 8.62], [4.366, 7.158, 10.352], [2.282, 1.456, 6.898], [1.382, 0.291, 9.371], [8.47, 7.466, 7.448], [2.419, 9.502, 1.181], [7.112, 3.882, 3.919], [0.174, 7.433, 1.804], [2.352, 1.429, 3.968], [4.623, 5.246, 4.436], [10.184, 0.558, 4.205], [3.499, 4.738, 0.273], [2.814, 6.409, 2.304], [6.579, 3.857, 6.529], [7.574, 4.044, 0.879], [9.98, 10.057, 1.682], [1.823, 8.721, 3.583], [8.099, 1.714, 6.33], [2.391, 3.997, 5.732], [4.337, 10.018, 9.438], [5.097, 7.904, 6.425], [7.196, 9.52, 6.283], [1.751, 8.973, 7.049], [9.675, 8.258, 4.412], [8.385, 10.145, 8.873]]}}, "run_times": ["melt and quench on the learned potential PET-MAD-S 1.6 (with VASP's single points, to correct its pressure), 6 runs (99 to 101 atoms): 5,243 to 6,718 s each on 4 vCPUs (AMD EPYC, Intel Xeon).", "r²SCAN+rVV10 relaxation in VASP, 6 runs (99 to 101 atoms): 217 to 277 s each on 16 vCPUs (AMD EPYC).", "r²SCAN response to a field in VASP, 4 runs (101 atoms): 596 to 1,041 s each on 16 vCPUs (AMD EPYC).", "r²SCAN+rVV10 force constants in VASP, 4 runs (101 atoms): 514 to 866 s each on 16 vCPUs (AMD EPYC).", "r²SCAN+rVV10 elastic constants in VASP, 6 runs (99 to 101 atoms): 547 to 1,217 s each on 16 vCPUs (AMD EPYC, Intel Xeon).", "HSE06 levels in VASP, 4 runs (101 atoms): 83 to 197 s each on 16 vCPUs (AMD EPYC, Intel Xeon).", "r²SCAN optical spectrum in VASP, 4 runs (101 atoms): 398 to 662 s each on 16 vCPUs (AMD EPYC)."]}